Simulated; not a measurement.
{"formula": "Sc3CoAl3Si2", "space_group": "P-62m", "property": "optical response and colour of a metal", "method": {"name": "r²SCAN", "program": "dft", "known_error": "In our tests on 21 metals, its reflectance near 633 nm missed the measured one by 4 percentage points in the median, but by 19 to 28 in copper, TiN and AuAl₂, and in an earlier test by 38 in VN."}, "notes": ["The spectrum is that of independent particles, without local fields or spin–orbit coupling. The free electrons' damping isn't calculated, but taken as 0.1 eV. The transitions between bands are smeared by 0.1 eV, and their lifetimes, which would smooth peaks and dips, are left out.", "A reflectance is a flat surface's at normal incidence, and the colour is that of its mirror reflection in daylight. They and ε are means over polarisations. The film is free-standing and has that mean ε, and the sunlight is AM1.5G. The sphere is far smaller than the wavelength, and a value for a range is a mean over photon energy. The dip is the lowest clear local minimum from 390 to 750 nm, and its place is only rough.", "The lowest plasmon is taken as the first energy at which ε₁ rises through zero with an ε₂ under 2, or under 5 if that zero is sharp. The strongest peak of energy loss can lie far higher. Over 8 eV ε₁ often grazes zero, so the plasmon can be many eV wide, and another zero could have counted. Its energy hasn't been tested against measurement."], "values": {"unscreened_plasma_energy_of_free_electrons_eV": 2.89, "least_unscreened_plasma_energy_over_polarisations_eV": 2.8, "polarisation_of_plasmon_and_onset": "none, as they are those of the mean ε", "lowest_plasmon_eV": 16.31, "interband_onset_eV": null, "reflectance_percent": {"450 nm": 53, "550 nm": 49, "633 nm": 52, "650 nm": 52}, "permittivity_at_633_nm": {"ε1": 10, "ε2": 24}, "dip_in_reflectance": {"wavelength_nm": 560, "reflectance_percent": 49}, "interband_ε2": {"0.5 eV": 9.4, "0.75 eV": 8.0, "1 eV": 21, "1.25 eV": 23, "1.5 eV": 24, "2 eV": 23, "3 eV": 19, "5 eV": 9.1}, "colour_CIELAB": {"L*": 76, "a*": 2, "b*": -3, "C*": 3}, "sunlight_absorbed_by_an_opaque_piece_percent": 49, "daylight_through_a_10_nm_film_percent": 20, "width_of_hyperbolic_range_eV": 0.0, "absorption_of_a_small_sphere_in_water_um2_per_um3": {"400 to 700 nm": 11, "700 to 1350 nm": 3.7}, "mean_interband_ε2_from_800_to_2500_nm": 17}, "structure": {"cell": {"a": 6.556, "c": 3.966}, "sites": [["Sc", "3f", 0.4062, 0, 0], ["Co", "1a", 0, 0, 0], ["Al", "3g", 0.7648, 0, 0.5], ["Si", "2d", "1/3", "2/3", 0.5]], "relaxed_in": "r²SCAN", "starting_structure": "a calculated one from the Open Quantum Materials Database"}, "ground_state": {"method": "r²SCAN", "program": "dft", "energy_above_hull_meV_per_atom": 0, "magnetic_order": "none"}, "notes_on_the_results": {"notes": ["The free electrons' plasma energy is 2.89 eV (2.8 across c and 3.1 along c). The mean ε₁ first rises through zero at 0.60 eV, but with an ε₂ of 11 that is too damped to count as a plasmon. The lowest zero that is sharp, or has little loss, is the plasmon at 16.31 eV.", "Up to 8 eV, the mean ε₂ of the transitions between bands has a local peak of 26 at 1.2 eV. It is already over 1 at 0.3 eV, the lowest energy that is looked at, so no onset is given. A clear window, in which it stays under 1 just above the plasmon, is looked for only where the plasmon lies under 5 eV.", "At 633 nm, depending on the polarisation, it reflects 54% across c and 47% along c, a contrast of 7 points.", "Between 0.5 and 5 eV, a small sphere of it in water absorbs with its most prominent peak at 0.59 eV, where its cross-section for each volume is 5.5 μm² per μm³ and ε is −3.0 + 9.5i for the polarisation that absorbs most. By 5 eV that cross-section has risen further, to 56. The sphere's plasmon needs ε₁ near −3.5 and a small ε₂.", "From 2.86 eV to 4.18 eV, ε₁ is negative for one polarisation and positive for another. But to count as hyperbolic it has to be larger in size than ε₂ in both, and no such range is 0.05 eV wide. Within that stretch it comes nearest at 3.64 eV, where ε is −3.5 + 14i across c and 3.6 + 13i along c."]}, "run_times": {"this_property": ["r²SCAN single point with independent-particle optics (9 atoms, 539 k-points, 65 empty bands): 9.0 min on 4 vCPUs (AMD EPYC)."]}}